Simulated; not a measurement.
{"formula": "MnRh3Al2", "space_group": "P4/mmm", "property": "Bader charges", "method": {"name": "r²SCAN, with Bader's analysis of the density", "program": "our DFT code", "known_error": "In our tests on over 100 crystals, our DFT code's and VASP's mean charges of an element differed by 0.01 e in the median, and by about 0.3 e at most, in perchlorates, where our DFT code's match a calculation with all the electrons."}, "notes": ["Sites are numbered by element in the order of the structure's list, and are given only where an element's atoms differ by 0.05 e or more.", "A Bader charge is not an oxidation state: in a salt it's usually smaller, and in an alloy it also counts how the atoms share the space.", "Our own script averages the atoms' charges, and gives any maximum of the density on a bond between two like atoms of a non-metal or metalloid to those atoms.", "Electrons between the atoms, as in an electride, count as an atom's unless the density has a maximum there.", "The remaining notes are on the crystal's structure and ground state.", "r²SCAN can give a metal moments that are too large, or that the real one lacks, and can choose the wrong order."], "structure": {"cell": {"a": 2.998, "c": 9.016}, "sites": [["Mn", "1a", 0, 0, 0], ["Rh", "1d", 0.5, 0.5, 0.5], ["Rh", "2h", 0.5, 0.5, 0.1758], ["Al", "2g", 0, 0, 0.3322]], "relaxed_in": "r²SCAN", "starting_structure": "a calculated one from the Alexandria database"}, "values": {"mean_charges_e": {"Mn": 0.82, "Rh": -1.65, "Al": 2.06}, "charges_of_unlike_sites_e": {"Rh1": -1.91, "Rh2": -1.52}, "mean_basin_volumes_Å3": {"Mn": 10.4, "Rh": 20.1, "Al": 5.1}}, "ground_state": {"method": "r²SCAN", "program": "our DFT code", "energy_above_hull_meV_per_atom": 15, "magnetic_order": "antiferromagnetic"}, "notes_on_the_results": {"notes": ["The remaining notes are on the crystal's structure and ground state.", "The crystal lies 15 meV per atom above another structure of this formula, one built by analogy with a form of MnNi₃Al₂, in space group P-3m1."]}, "run_times": {"this_property": ["Our DFT code, r²SCAN single point with Bader charges (12 atoms, 576 k-points, spin-polarised): 24 s on 16 vCPUs (AMD EPYC)."]}}